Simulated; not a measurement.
{"formula": "NiRuZnAl", "space_group": "Pmmm", "property": "electric field gradients and quadrupole couplings", "method": {"name": "r²SCAN", "program": "our DFT code", "known_error": "In our tests on 74 crystals, 83 quadrupole couplings of various elements lay typically 10% from the measured ones, and within 25% four times in five, though small ones can be far off."}, "notes": ["The gradients are for atoms at rest. Vzz is the tensor's principal value of largest size. A coupling is the size of eQVzz/h, for the isotope's tabulated quadrupole moment Q (Stone, IAEA, INDC(NDS)-0833, 2021).", "The gradient at Ni is less sure than the known error says. In our repeats of gradients over 0.3 × 10²¹ V/m² that passed our other checks, our DFT code's and VASP's sizes differed by over a quarter at 17 of 48 sites of Ni and 12 of 44 of Ir, against 4% of all others."], "caution": "Some of these results are doubtful; see the notes after them.", "values": {"sites": {"Ni": {"Vzz_1e21_V_per_m2": -1.99, "asymmetry": 0.18, "isotope": "61Ni", "quadrupole_coupling_size_MHz": 7.78, "highest_NQR_line_MHz": 3.91}, "Ru": {"Vzz_1e21_V_per_m2": -2.66, "asymmetry": 0.59, "isotope": "101Ru", "quadrupole_coupling_size_MHz": 29.6, "highest_NQR_line_MHz": 8.4}, "Zn": {"Vzz_1e21_V_per_m2": 3.65, "asymmetry": 0.54, "isotope": "67Zn", "quadrupole_coupling_size_MHz": 10.8, "highest_NQR_line_MHz": 3.07}, "Al": {"Vzz_1e21_V_per_m2": 1.89, "asymmetry": 0.69, "Vzz_axis": "along c", "isotope": "27Al", "quadrupole_coupling_size_MHz": 6.7, "highest_NQR_line_MHz": 1.87}}}, "structure": {"cell": {"a": 3.067, "b": 4.007, "c": 4.078}, "sites": [["Ni", "1a", 0, 0, 0], ["Ru", "1g", 0, 0.5, 0.5], ["Zn", "1f", 0.5, 0.5, 0], ["Al", "1d", 0.5, 0, 0.5]], "relaxed_in": "r²SCAN", "starting_structure": "a calculated one from the Alexandria database"}, "ground_state": {"method": "r²SCAN", "program": "our DFT code", "energy_above_hull_meV_per_atom": 48, "magnetic_order": "none"}, "notes_on_the_results": {"notes": ["By Löwdin's projections, Al's p orbital along the axis of Vzz holds 0.85 electrons, and the two across it 0.82 each on average. These counts move charge from anions to cations, so they compare only between sites with like neighbours, and to about 0.03 electron. In our tests an imbalance of under 0.2 electron followed the gradient poorly.", "At Ni, Ru and Zn, a coarser mesh of k-points may change the gradient by up to a quarter, or by 0.04 × 10²¹ V/m² where it is small."]}, "run_times": {"this_property": ["Our DFT code, r²SCAN single point with electric field gradients, 2 runs (4 atoms): 14 s (7,448 k-points) and 32 s (19,760 k-points) on 16 vCPUs (AMD EPYC).", "Our DFT code, r²SCAN single point (4 atoms, 4,224 k-points): 42 s on 4 vCPUs (AMD EPYC).", "Together these used 15 vCPU-minutes."]}}